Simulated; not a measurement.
{"formula": "Sr3Al3Ge2SbO14", "space_group": "P321", "property": "point defect", "of": {"defect": "Sb vacancy"}, "method": {"name": "HSE06 supercell at one k-point, with the atoms held where r²SCAN left them after a search in PBEsol, and corrected for its size", "program": "VASP 6.6.1, with our DFT code for the band gap and the permittivities, and pydefect 0.10.1 for the correction", "known_error": "This sort of defect wasn't checked systematically, but donors' levels deeper than 0.1 eV were 0.3 eV from measured ones on average, and anion vacancies' 0.5 eV; it binds localised holes less deeply than our study in r²SCAN, by up to 2 eV in the widest gaps."}, "notes": ["Charges from +3 to −5 were calculated, in a supercell of 69 atoms whose images lie 9.7 Å apart. There, at one mean-value k-point, away from Γ, VASP relaxed 69 defect structures with PBEsol, and then, with r²SCAN, the best at each charge that the defect held. A relaxation stops, often at its first step in the second functional, once it is predicted to gain under 4 meV more in the first or 8 meV in the second, and that gain is counted. One that runs out of steps may have up to 50 meV left. The size correction (after Kumagai and Oba) uses a static permittivity of 9.5 to 12.5 by axis.", "The remaining notes are on the crystal's structure and ground state.", "The gap in r²SCAN is typically 20 to 30% too narrow, by our tests."], "caution": "Some of these results are doubtful; see the notes after them.", "values": {"host_band_gap_eV": 5.47, "stable_charges": [3, 2, 1, -1, -3, -4, -5], "further_charges_may_be_stable": true, "transition_levels": [{"charges": "+3/+2", "above_valence_band_eV": 0.49, "below_conduction_band_eV": 4.98}, {"charges": "+2/+1", "above_valence_band_eV": 0.98, "below_conduction_band_eV": 4.49}, {"charges": "+1/-1", "above_valence_band_eV": 1.87, "below_conduction_band_eV": 3.6}, {"charges": "-1/-3", "above_valence_band_eV": 3.1, "below_conduction_band_eV": 2.37}, {"charges": "-3/-4", "above_valence_band_eV": 3.22, "below_conduction_band_eV": 2.25}, {"charges": "-4/-5", "above_valence_band_eV": 3.67, "below_conduction_band_eV": 1.8}]}, "structure": {"cell": {"a": 8.311, "c": 5.051}, "sites": [["Sr", "3e", 0.4259, 0, 0], ["Al", "3f", 0.7512, 0, 0.5], ["Ge", "2d", "1/3", "2/3", 0.4771], ["Sb", "1a", 0, 0, 0], ["O", "2d", "1/3", "2/3", 0.8167], ["O", "6g", 0.0968, 0.2195, 0.7633], ["O", "6g", 0.1586, 0.6998, 0.334]], "relaxed_in": "r²SCAN", "starting_structure": "a calculated one from the Materials Cloud three-dimensional crystals database, as copied in the data set Massive Atomic Diversity"}, "ground_state": {"method": "r²SCAN", "program": "our DFT code", "energy_above_hull_meV_per_atom": 0, "magnetic_order": "none"}, "notes_on_the_results": {"notes": ["VASP then ran HSE06 on nine of the defect's structures and on the perfect cell, with the atoms held. Those are the states that were stable in r²SCAN or might become so, and the hybrid hasn't tested any other charge. The valence-band top is the perfect cell's highest level, moved by r²SCAN's step from its k-point to the true top, and the gap of 5.5 eV is HSE06's by our DFT code. These values leave out spin–orbit coupling, which hardly changes the ground state's gap.", "A hybrid can put a charge's structures and spins in another order than r²SCAN does, and tends to favour bonds between anions. So any other one that r²SCAN had relaxed was to be repeated too, if by r²SCAN's differences of energy it would come within 0.2 eV of being stable in HSE06, or within 0.8 eV where it has more such bonds than r²SCAN's choice. That added five runs, at a charge of +3, −1, −2, −3 and −4. For the charge of −3, a state with one more such bond and no unpaired electron lies 0.76 eV below the first one that HSE06 ran, and takes its place. r²SCAN had put it 0.11 eV above its own choice.", "As the Fermi level rises through the gap, the defect's charge goes from +3 to +2, then +1, then −1, then −3, then −4, then −5. (+3/+2) lies 0.49 eV above the valence-band top and 4.98 eV below the conduction-band bottom. (+2/+1) lies 0.98 eV above the valence-band top and 4.49 eV below the conduction-band bottom. (+1/−1) lies 1.87 eV above the valence-band top and 3.60 eV below the conduction-band bottom. It takes more than one electron at once, but there the charge 0 lies 0.07 eV higher, so near that a negative U isn't shown. (−1/−3) lies 3.10 eV above the valence-band top and 2.37 eV below the conduction-band bottom. It takes more than one electron at once, but there the charge −2 lies 0.05 eV higher, so near that a negative U isn't shown. (−3/−4) lies 3.22 eV above the valence-band top and 2.25 eV below the conduction-band bottom. (−4/−5) lies 3.67 eV above the valence-band top and 1.80 eV below the conduction-band bottom.", "Counting from the valence-band top, the study from r²SCAN's energies, in the same gap, has (+3/+2) at 0.22 eV; (+2/+1) at 1.22 eV; (+1/0) at 1.62 eV; (0/−1) at 1.90 eV; (−1/−4) unsettled at 2.84 eV; (−4/−5) at 4.28 eV. That study's energy at a charge of −4 isn't plain r²SCAN's, whose self-interaction tends to spread a carrier. The trapped hole's energy is taken from its orbital, as calculated in the same structure without that carrier.", "At a charge of −5, its 6 nearest O (at first 1.98 Å away) move about 0.4 Å outwards. At a charge of −4, with one unpaired electron and 74% of the atoms' spin on one O, its 6 nearest O (at first 1.98 Å away) move about 0.35 Å outwards. At a charge of −3, its 6 nearest O (at first 1.98 Å away) move by up to 0.5 Å outwards and 0.3 Å inwards, and two O have formed a bond of 1.52 Å. At a charge of −1, one O atom nearby moves 1.9 Å, into the empty site, and then has 2 O at 1.45 to 1.48 Å. At a charge of +1, one O atom nearby moves 1.9 Å, into the empty site, and then has 2 O at 1.44 to 1.48 Å, while one other O atom moves 1.1 Å, and 5 atoms have between them formed 3 O–O bonds of 1.44 to 1.51 Å. At a charge of +2, with one unpaired electron and 82% of the atoms' spin on two O, one O atom nearby moves 2.1 Å, into the empty site, and then has 2 O at 1.40 to 1.46 Å, while one other O atom moves 1.1 Å, and 5 atoms have between them formed 3 O–O bonds of 1.40 to 1.50 Å. At a charge of +3, one O atom nearby moves 2.6 Å, into the empty site, and then has 3 O at 1.45 to 1.48 Å, and 6 atoms have between them formed 4 O–O bonds of 1.45 to 1.50 Å.", "At a charge of +3, HSE06 leaves a force of 1.3 eV/Å, net of any in the perfect cell, on an atom, so that state might gain up to some tenths of an eV by relaxing. With self-interaction taken out, the study in r²SCAN traps a hole 4.28 eV from the valence-band top, at a charge of −4. Methods can differ by half an eV or more on such a carrier, even on one structure.", "At a charge of −3 at least one starting structure didn't settle, or rearranged the whole cell, and is left out. At a charge of −3 or above, the vacancy's holes can bond the anions around it in many ways. So further starting structures brought those anions together, or moved one towards the empty site. The most promising new structures, if any, were also relaxed in r²SCAN, and count where it finds them clearly lower. A still lower one isn't ruled out. At a charge of −5 the correction for the cell's size is 6.1 eV. It takes the charge as a point, and hasn't been tested here at so high a charge, so what rests on that state is less sure than usual.", "At a charge of +3 it has in effect become O on Sb's site beside a vacancy of O. No barrier to that change was calculated, so a plain vacancy may persist, with other levels. Only the nearest neighbours are listed, so longer bonds may be left out.", "In the study in r²SCAN, the last hole at a charge of +3 is bound hardly more deeply, if at all, than one that traps itself in the perfect crystal, which gains 0.85 eV with its self-interaction avoided. So it may belong or pass to the host, and that charge may not be stable. HSE06 often makes so wide a gap too narrow, by a few tenths of an eV or, in the widest, by over 2 eV, so levels may lie further from one edge or both than is given, and one just inside the true gap may be missed."]}, "run_times": {"this_property": ["Our DFT code, r²SCAN single point (23 atoms, 36 k-points): 21 s on 4 vCPUs (Intel Xeon Platinum 8259CL).", "Our DFT code, HSE06 single point with band energies (23 atoms, 36 k-points, bands at 2 k-points): 74 s on 16 vCPUs (AMD EPYC).", "Our DFT code, r²SCAN single point with band energies (23 atoms, 72 k-points, bands at 4 k-points): 18 s on 4 vCPUs (AMD EPYC).", "Our DFT code, r²SCAN DFPT Γ-point phonons, permittivity and Born charges with their ground state (23 atoms, 36 k-points, further k-points of its own for the field's response): 71 s on 16 vCPUs (AMD EPYC).", "pydefect, finite-size charge corrections, 103 runs: 2 to 5 s each on 4 vCPUs, summing to 4.7 min.", "Its runs, timed or not, include those on the perfect crystal, and the semilocal search for the defect's structures."]}}